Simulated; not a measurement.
{"formula": "CeDyS3", "space_group": "Pnma", "property": "refractive index and optical absorption", "method": {"name": "r²SCAN by independent particles, moved to HSE06's gap, without excitons, local fields, phonons or spin–orbit coupling", "program": "our DFT code", "known_error": "We have no test on magnets or with 4f electrons held in the core, and in our tests on 54 other crystals with direct gaps over 1.2 eV, it missed the refractive index measured below the gap by 3% on average."}, "notes": ["Spin–orbit coupling, which is left out, splits a partly filled f shell, and may change the gap and this spectrum markedly.", "The onsets share the error of HSE06's gap. We have no test on such magnets, and in our tests on 44 magnetic insulators of 3d metals HSE06 missed the measured gap by 0.7 eV on average.", "The remaining notes are on the crystal's structure and ground state.", "Dy is calculated as trivalent, with its 4f electrons held in the core, so their moment and levels are left out. Its PAW file is pslibrary's, regenerated with an added f projector that was set by agreement with VASP.", "r²SCAN leaves the 4f electron of trivalent Ce at the Fermi level, which can make an insulator a metal. A partly filled 4f shell has several states in r²SCAN, and a calculation can end in one that is up to 0.1 eV per atom above the lowest.", "Beside the open 4f shell of trivalent Ce, Eu or Yb, the gap in r²SCAN usually opens at the 4f levels, and was 4 to 8 times too narrow in our tests on five oxides.", "r²SCAN can choose the wrong magnetic order, or give one to a crystal that really has none."], "caution": "Some of these results are doubtful; see the notes after them.", "values": {"refractive_index_at_long_wavelengths": 2.6, "electronic_permittivity": 6.78, "refractive_index_at_589_nm": 2.65, "refractive_index_at_589_nm_by_polarisation": {"along a": 2.68, "along b": 2.65, "along c": 2.65}, "birefringence_at_long_wavelengths": 0.128, "birefringence_at_589_nm": 0.052, "abbe_number": null, "onset_of_direct_absorption_at_1_per_μm_eV": 1.58, "onset_above_band_gap_eV": 0.08, "onset_of_direct_absorption_at_10_per_μm_eV": 3.57, "direct_absorption_at_589_nm_per_μm": 8.1, "efficiency_of_an_ideal_solar_cell_0.5_μm_thick_by_direct_absorption_percent": 28.2}, "structure": {"cell": {"a": 7.414, "b": 4.011, "c": 15.393}, "sites": [["Ce", "4c", 0.1425, 0.25, 0.2007], ["Dy", "4c", 0.2688, 0.25, 0.9563], ["S", "4c", 0.0122, 0.25, 0.3959], ["S", "4c", 0.1507, 0.25, 0.784], ["S", "4c", 0.3735, 0.25, 0.5618]], "relaxed_in": "r²SCAN", "starting_structure": "a calculated one from the Materials Project"}, "ground_state": {"method": "r²SCAN", "program": "our DFT code", "energy_above_hull_meV_per_atom": 3, "magnetic_order_without_the_4f_moments_of_Dy": "ferromagnetic", "kind_of_order_is_decided_in_this_method": false}, "notes_on_the_results": {"notes": ["Every transition is moved up by 1.23 eV, which makes the least direct gap 1.51 eV, as in HSE06. That is also its band gap, to within 0.02 eV.", "The transition across r²SCAN's least direct gap, at Γ, is forbidden or nearly so: its Kane energy 2|p|²/m is under 0.01 eV. The first transition at that point whose mean Kane energy is 1 eV or more lies 2.23 eV higher.", "Some polarisation reaches 1 per μm at 1.57 eV, and at 1.70 eV all of them do, a spread of 0.14 eV. By axis, it is first reached at 1.70 eV along a, 1.57 eV along b and 1.61 eV along c.", "Up to 9 eV, the mean ε₂, smoothed, has peaks of 1.9 at 1.9 eV, 0.62 at 2.9 eV and 11 at 7.2 eV.", "Light of 589 nm lies above the direct gap, so the index there is the real part of a complex one, which we haven't tested and which can change fast with the wavelength. The mean index doesn't rise from 656 nm to 486, where it is 2.68 and 2.66, so it has no Abbe number.", "Sunlight (AM1.5G) offers 29.1 mA/cm² above the band gap of 1.50 eV, of which a film 500 nm thick on a mirror, with no reflection at its front, absorbs 25.6. With only the radiative loss of a perfect absorber with that gap, a film's efficiency would be 28.2%. That is as uncertain as the absorption near the edge.", "The shift exceeds the gap that it corrects, so the strength of the absorption near the edge is uncertain. Where that absorption is strong, the index is uncertain too, even at long wavelengths. In a magnet one shift for all transitions is crude, and those within an ion's own shell, which colour many such crystals, are missing. Its magnetic order, with its orbitals, has less symmetry than the given structure, and so adds to any difference between polarisations. Domains, or warmth, would average that part out. The 4f electrons of Dy are held in the core, so every transition from or to them is missing, and the real crystal can absorb light below these onsets. r²SCAN misplaces the f levels of Ce, so the transitions from or to them are unreliable.", "The order of its spins splits polarisations that the given structure makes alike, so the spread of the onsets is unsure, and the birefringence may owe something to that order.", "The remaining notes are on the crystal's structure and ground state.", "The magnetic order is undecided, since the lowest states are too close to rank with confidence.", "The gap depends on the order: in r²SCAN and on the same k-points, another state, with opposed spins and no net moment, has a gap that is 0.06 eV wider.", "A distortion to a lower symmetry shifts atoms by up to 0.03 Å, which is averaged out in the structure that is given."]}, "run_times": {"this_property": ["Our DFT code, HSE06 single point with band energies (20 atoms, 20 k-points, bands at 6 k-points, spin-polarised): 46 min on 16 vCPUs (AMD EPYC).", "Our DFT code, r²SCAN single point with independent-particle optics (20 atoms, 96 k-points, 153 empty bands, spin-polarised): 15 min on 32 vCPUs (AMD EPYC).", "Our DFT code, r²SCAN single point with independent-particle optics (20 atoms, 96 k-points, 1 k-point for the optics, 93 empty bands, spin-polarised): 3.1 min on 16 vCPUs (AMD EPYC).", "Together these used 21 vCPU-hours."]}}